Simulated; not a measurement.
{"formula": "Ca2SF2", "space_group": "P-3m1", "property": "refractive index and optical absorption", "method": {"name": "r²SCAN by independent particles, moved to HSE06's gap, without excitons, local fields, phonons or spin–orbit coupling", "program": "dft", "known_error": "In our tests on 54 crystals with direct gaps over 1.2 eV, it missed the refractive index measured below the gap by 3% on average, while Abbe numbers were about a quarter too high, and absorption near the edge was often only half the measured."}, "notes": ["The remaining notes are on the crystal's structure and ground state.", "The gap in r²SCAN is typically 20 to 30% too narrow, by our tests."], "values": {"refractive_index_at_long_wavelengths": 1.8, "electronic_permittivity": 3.26, "refractive_index_at_589_nm": 1.84, "birefringence_at_long_wavelengths": 0.003, "birefringence_at_589_nm": 0.002, "abbe_number": 31, "onset_of_direct_absorption_at_1_per_μm_eV": 5.44, "onset_above_band_gap_eV": 0.67, "onset_of_direct_absorption_at_10_per_μm_eV": 5.51, "direct_absorption_at_589_nm_per_μm": 0, "efficiency_of_an_ideal_solar_cell_0.5_μm_thick_by_direct_absorption_percent": 0.0}, "structure": {"cell": {"a": 3.916, "c": 6.498}, "sites": [["Ca", "2d", "1/3", "2/3", 0.2585], ["S", "1a", 0, 0, 0], ["F", "2d", "1/3", "2/3", 0.6185]], "relaxed_in": "r²SCAN", "starting_structure": "a calculated one, made by putting other elements into a structure from the Materials Project or the Crystallography Open Database and relaxing it with the learned potential PET-OMat"}, "ground_state": {"method": "r²SCAN", "program": "dft", "energy_above_hull_meV_per_atom": 35, "magnetic_order": "none"}, "notes_on_the_results": {"notes": ["Every transition is moved up by 0.72 eV, which makes the least direct gap 4.78 eV, as in HSE06. That is also its band gap, to within 0.02 eV.", "The transition across r²SCAN's least direct gap, at Γ, is weak: its Kane energy 2|p|²/m is 0.17 eV, as a mean over polarisations (0.25 across c and 0.00 along c). That is summed over the 2 transitions within about 0.03 eV of the lowest. The first transition at that point whose mean Kane energy is 1 eV or more lies 1.18 eV higher.", "Direct absorption that is under 1 per μm, but can still matter in a thick piece, begins at the least direct gap of 4.78 eV.", "Some polarisation reaches 1 per μm at 5.43 eV, and at 5.56 eV all of them do, a spread of 0.13 eV. By axis, it is first reached at 5.43 eV across c and 5.56 eV along c.", "Up to 12 eV, the mean ε₂, smoothed, has peaks of 5.2 at 6.5 eV, 6.0 at 8.7 eV and 2.5 at 11.7 eV.", "The onsets share the error of HSE06's gap. In our tests on crystals other than halides to which it gave 4 to 6 eV, HSE06 missed 14 measured band gaps by 0.4 eV on average, nearly always too narrow, and 28 edges of absorption by as much, either way."]}, "run_times": {"this_property": ["HSE06 single point with band energies (5 atoms, 75 k-points, bands at 4 k-points): 4 s on 16 vCPUs (AMD EPYC).", "r²SCAN single point with independent-particle optics, 2 runs (5 atoms, 240 k-points): 5 s (1 k-point for the optics, 21 empty bands) and 64 s (29 empty bands) on 4 vCPUs (AMD EPYC).", "Together these used 5.7 vCPU-minutes."]}}